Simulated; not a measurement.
{"formula": "Al2AsP", "space_group": "P-4m2", "property": "point defect", "of": {"defect": "P on Al's site"}, "method": {"name": "HSE06 supercell at one k-point, with the atoms held where r²SCAN left them after a search in PBEsol, and corrected for its size", "program": "VASP 6.6.1, with our DFT code for the band gap and the permittivities, and pydefect 0.10.1 for the correction"}, "notes": ["Charges from +2 to −2 were calculated, in a supercell of 48 atoms whose images lie 10.4 Å apart. There, at one mean-value k-point, away from Γ, VASP relaxed 20 defect structures with PBEsol, and then, with r²SCAN, the best at each charge that the defect held. A relaxation stops, often at its first step in the second functional, once it is predicted to gain under 4 meV more in the first or 8 meV in the second, and that gain is counted. One that runs out of steps may have up to 50 meV left. The size correction (after Kumagai and Oba) uses a static permittivity of 9.8 to 9.9 by axis.", "Only the nearest neighbours are listed, so longer bonds may be left out.", "The remaining notes are on the crystal's structure and ground state.", "The gap in r²SCAN is typically 20 to 30% too narrow, by our tests."], "caution": "Some of these results are doubtful; see the notes after them.", "values": {"host_band_gap_eV": 1.92, "stable_charges": [2, 1, 0], "transition_levels": [{"charges": "+2/+1", "above_valence_band_eV": 1.05, "below_conduction_band_eV": 0.87}, {"charges": "+1/0", "above_valence_band_eV": 1.42, "below_conduction_band_eV": 0.5}]}, "structure": {"cell": {"a": 3.943, "c": 5.578}, "sites": [["Al", "2g", 0, 0.5, 0.2581], ["As", "1a", 0, 0, 0], ["P", "1c", 0.5, 0.5, 0.5]], "relaxed_in": "r²SCAN", "starting_structure": "a calculated one, made by putting other elements into a structure from the Materials Project or the Crystallography Open Database and relaxing it with the learned potential PET-OMat"}, "ground_state": {"method": "r²SCAN", "program": "our DFT code", "energy_above_hull_meV_per_atom": 7, "magnetic_order": "none"}, "notes_on_the_results": {"notes": ["VASP then ran HSE06 on four of the defect's structures and on the perfect cell, with the atoms held. Those are the states that were stable in r²SCAN or might become so, and the hybrid hasn't tested any other charge. The valence-band top is the perfect cell's highest level, moved by r²SCAN's step from its k-point to the true top, and the gap of 1.9 eV is HSE06's by our DFT code.", "As the Fermi level rises through the gap, the defect's charge goes from +2 to +1, then 0. (+2/+1) lies 1.05 eV above the valence-band top and 0.87 eV below the conduction-band bottom. (+1/0) lies 1.42 eV above the valence-band top and 0.50 eV below the conduction-band bottom. No negative state was found to be stable in the gap (though the crossing (0/−1) lies only 0.19 eV inside the conduction band).", "Counting from the valence-band top, the study from r²SCAN's energies, in the same gap, has (+2/+1) at 0.95 eV; (+1/0) at 1.36 eV.", "At a charge of +2, it has 2 P at 2.26 Å and 2 As at 2.36 Å, where Al had 2 P at 2.39 Å and 2 As at 2.44 Å. At a charge of +1, with one unpaired electron and 83% of the atoms' spin on three P and two As, it has 2 P at 2.35 Å and 2 As at 2.42 Å, where Al had 2 P at 2.39 Å and 2 As at 2.44 Å. At a charge of 0, it has 2 P at 2.45 Å and 2 As at 2.47 Å, where Al had 2 P at 2.39 Å and 2 As at 2.44 Å.", "Another form of this crystal is 3 meV per atom lower, so this one may be unstable to a distortion that this supercell can't hold."], "on_the_method": {"known_error": "This sort of defect wasn't checked systematically, but donors' levels deeper than 0.1 eV were 0.3 eV from measured ones on average, and anion vacancies' 0.5 eV."}}, "run_times": {"this_property": ["Our DFT code, r²SCAN single point (4 atoms, 96 k-points): 5 s on 4 vCPUs (AMD EPYC).", "Our DFT code, HSE06 single point (4 atoms, 108 k-points): 10 s on 16 vCPUs (AMD EPYC).", "Our DFT code, r²SCAN single point with band energies (4 atoms, 216 k-points, bands at 4 k-points): 6 s on 4 vCPUs (AMD EPYC).", "Our DFT code, r²SCAN DFPT Γ-point phonons, permittivity and Born charges with their ground state (4 atoms, 245 k-points, 700-point k-mesh for the density and further k-points of its own for the field's response): 57 s on 4 vCPUs (AMD EPYC).", "pydefect, finite-size charge corrections, 22 runs: 2 to 3 s each on 4 vCPUs, summing to 51 s.", "Its runs, timed or not, include those on the perfect crystal, and the semilocal search for the defect's structures."]}}